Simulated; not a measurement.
{"formula": "Zn2GeSiN4", "space_group": "I-42m", "property": "band gap under pressure", "method": {"name": "r²SCAN, from cells of slightly less and more volume with the shape and atoms relaxed, at 0 K", "program": "dft", "known_error": "In our tests of r²SCAN on nine mostly stiff crystals without moments, the gap's dE/d ln V was on average 1.0 eV from the measured one and its dE/dP 7 meV per GPa, though a soft crystal's error per GPa can be many times that."}, "notes": ["The remaining notes are on the crystal's structure and ground state.", "The gap in r²SCAN is typically 20 to 30% too narrow, by our tests."], "caution": "The crystal's structure or ground state is in some doubt; see the notes after the results.", "structure": {"cell": {"a": 4.309, "c": 9.227}, "sites": [["Zn", "4d", 0, 0.5, 0.25], ["Ge", "2a", 0, 0, 0], ["Si", "2b", 0, 0, 0.5], ["N", "8i", 0.2383, 0.2383, 0.3919]], "relaxed_in": "r²SCAN", "starting_structure": "a calculated one from the Alexandria database"}, "values": {"gap_slope_with_pressure_meV_per_GPa": 35.5, "gap_slope_with_log_volume_eV": -7.31, "least_direct_gap_slope_with_log_volume_eV": -6.92, "hydrostatic_bulk_modulus_GPa": 206}, "ground_state": {"method": "r²SCAN", "program": "dft", "energy_above_hull_meV_per_atom": 73, "band_gap_eV": 2.22, "magnetic_order": "none"}, "notes_on_the_results": {"notes": ["With 2% less and more volume (steps of 0.02 in ln V), and the shape and atoms relaxed, the pressure changes by +4.30 and −3.95 GPa, which is a bulk modulus of 206 GPa. Each 1% of volume changes a by 0.33% and c by 0.34%.", "The r²SCAN gap changes by +146 meV when squeezed and by −146 meV when stretched, so dE/d ln V is −7.31 eV and dE/dP is 35.5 meV per GPa.", "The least direct gap changes by +138 meV when squeezed and by −138 meV when stretched, so its dE/d ln V is −6.92 eV and its dE/dP is 33.6 meV per GPa.", "The remaining notes are on the crystal's structure and ground state.", "Another structure of this formula, one from the Materials Project in space group P2_1, lies 67 meV per atom below the crystal."]}, "run_times": {"this_property": ["r²SCAN relaxation in a fixed cell, 5 runs (8 atoms, 432 k-points): from 10 s (1 step) to 19 s (3 steps) on 4 vCPUs (AMD EPYC), summing to 68 s.", "r²SCAN single point with band energies, 3 runs (8 atoms, 128 k-points, bands at 39 k-points): 6 to 8 s each on 4 vCPUs (AMD EPYC), summing to 21 s.", "Together these used 5.9 vCPU-minutes."]}}